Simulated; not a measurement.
{"subject": "Diffusion of one Nb adatom on Ru(0001), with a full layer of H in fcc hollows", "series": ["Adatoms on Ru(0001), with a full layer of H in fcc hollows, in which the adatom changes"], "substrate": "The cell has Ru₆₄H₁₆ and one adatom, in 10.79 × 10.79 Å at 120°, and is 22.9 Å high. The slab was cut from the bulk crystal, with 4 atomic layers. The lowest 2 are held at the bulk's places. Its lattice constants are r²SCAN+rVV10's. The clean slab was relaxed in each semilocal method, also from one random shake, which found nothing lower by over 0.02 eV.", "method": {"r²SCAN+rVV10": "Plane-wave PAW in the DFT code, with a cutoff of 510 eV (the middle of a smooth one), 3 × 3 k-points centred on Γ, Gaussian smearing of 0.15 eV extrapolated to zero, and a dipole correction. Sites and saddles were run without spin, unless a test of each found a lower magnetic state. Each site and saddle is converged to 0.03 eV/Å on DFT's own forces, and each saddle's DFT curvature along its path is negative or nearly zero, unless a doubt says otherwise. Forces had an SCF tolerance of 1e-6 eV an atom, which is looser than the default. Each energy had the default, and the program's search for lower electronic states. Its search took in a site that another search had found, and that proved lower in this method.", "rev-vdW-DF2": "Converged in the same way in the same cell, with a cutoff of 510 eV. r²SCAN+rVV10's points didn't give its barriers, so it had a search of its own, from those paths.", "RPBE": "Converged in the same way in the same cell, with a cutoff of 510 eV. r²SCAN+rVV10's points didn't give its barriers, so it had a search of its own, from those paths.", "search": "The learned potential PET-MAD-S v1.6.0, corrected to this case's 29 r²SCAN+rVV10 points, proposed the structures. From 6 unlike places it found 3 sites and traced 10 paths between sites. Exchange with the surface's atoms isn't covered. Every energy here is DFT's, but which sites a saddle joins, and the stability of each point in other directions, rest on that corrected potential. Two uncorrected potentials also relaxed starts on and between the surface's caps, and gave no new low site.", "left_out": "The energies have no zero-point or thermal part, and no spin–orbit coupling. The cell is neutral, and the surface has no defects but those named."}, "known_errors": ["Against 87 measured barriers on flat faces, mostly of metals, r²SCAN+rVV10's median error is 26% (0.08 eV), more often too high than too low, which misses our mark of 20%. Between cases that share an adatom or a substrate and differ by over 0.1 eV, it has the right order in 169 of 186 pairs, with a mean error of 47% of the mean difference. The measurements have errors too, and those of different laboratories sometimes differ severalfold. Only 9 of them aren't on metals (Ge(001), Si(001), TiO2(110), graphene), and there the median error is 31% (0.09 eV), or 26% in PBEsol.", "Against 26 measured adsorption energies of metal atoms, nearly all on metals, r²SCAN+rVV10's median error is 26% (0.53 eV; always guessing the measured median gives 15%), and it binds too strongly in 21. That misses our mark of 10%.", "A harder search from other starts, begun on another potential, was made for 19 random cases of this sort (4 slower ones, on the less symmetric faces above all, had not ended, and may do worse). It changed 1 of 18 barriers by over 0.03 eV (+0.12 eV), and 3 more had a value in only one of the searches. Rearranged structures are only met by chance, and it met one over 0.1 eV below the usual search's lowest in 4 of those cases. In one its lowest site was 0.1 eV (3%) lower.", "Thicker or wider slabs of this sort weren't tried with an adatom."], "meanings": "An adsorption energy is from the clean slab and the free atom, and is negative where the atom binds. A barrier for hopping is the highest saddle on the lowest route that was found from the adatom's lowest site to a copy of it, less that site's energy. A structure counts as rearranged, and not as a site, if an atom of the slab has left its place, or if the adatom lies over 2 Å below where it would touch the slab from above (by covalent radii). Hydrogen isn't counted in that height, and at a site the hydrogens may have turned, and one may have left its atom, by up to 4.2 Å.", "doubts": ["Some of these results are doubtful; see the notes after them."], "energies_eV": {"barrier for hopping, in the easiest direction": {"r²SCAN+rVV10": 0.809, "rev-vdW-DF2": 0.809}, "adsorption energy": {"r²SCAN+rVV10": -4.788, "rev-vdW-DF2": -5.357, "RPBE": -4.396}, "adsorption energy in the rearranged structure": {"r²SCAN+rVV10": -5.483}}, "not_found": ["The barrier for hopping in the easiest direction isn't given in RPBE, as RPBE's lowest route runs below the site from which it starts, by 0.34 eV on the corrected potential, so the atom may be trapped on the way. That route's top lies 0.56 eV above the site."], "agreement_between_methods": ["The barrier for hopping spans 0.000 eV among these 2 methods, or 0% of their mean size.", "The adsorption energy spans 0.961 eV among these 3 methods, or 20% of their mean size.", "They agree on the sign of each energy that more than one of them gives."], "routes_in_r²SCAN+rVV10": {"barrier for hopping, in the easiest direction": "Routes of this height span the whole plane. On the corrected potential one of them has 4 moves, of 0.3, 0.3, 1.2 and 1.2 Å, and advances by (-1.3, -2.3) Å. At its highest saddle it is mostly the surface's atoms that move."}, "sites_and_saddles_in_r²SCAN+rVV10": {"lowest site": {"nearest_neighbours_A": "1 H at 2.00, 1 H at 2.14, 1 Ru at 2.28, 1 Ru at 2.36, 1 Ru at 2.57", "height_over_the_clean_slab's_outermost_atom_A": 0.84, "most_displaced_atom_of_the_slab": "H, by 1.98 Å, with its neighbours 1 Ru at 1.89, 1 Ru at 1.91, 1 Ru at 1.92, 1 Ru at 1.96, 1 Ru at 1.97, 1 Ru at 2.00 Å", "adatom's_Hirshfeld_moment_muB": 0.0, "change_in_the_work_function_eV": -1.07, "atoms_around_the_adatom_A": "Nb 0.00 0.00 0.00; H 1.95 -0.45 -0.08; H 0.33 -1.99 -0.73; Ru 0.28 1.37 -1.80; Ru -1.13 -1.11 -1.75; Ru 1.68 -1.05 -1.64; H 0.29 2.86 -0.76; H -1.08 0.47 -2.82; H -2.46 -1.86 -0.77; Ru -2.46 1.30 -1.83; H 3.04 -1.93 -0.81; Ru 2.98 1.29 -1.89; H -2.43 2.81 -0.80; H -3.75 0.51 -0.80; Ru 0.26 -3.43 -1.87; Ru 0.30 -0.30 -4.00; H 2.97 2.84 -0.83"}, "saddle of the hop": {"energy_over_the_lowest_site_eV": 0.809, "nearest_neighbours_A": "1 H at 2.10, 1 Ru at 2.30, 1 Ru at 2.35, 1 Ru at 2.54", "height_over_the_clean_slab's_outermost_atom_A": 0.83, "most_displaced_atom_of_the_slab": "H, by 1.98 Å, with its neighbours 2 Ru at 1.90, 1 Ru at 1.91, 1 Ru at 1.94, 1 Ru at 1.99, 1 Ru at 2.00 Å", "adatom's_Bader_charge_e": 1.01, "adatom's_Hirshfeld_moment_muB": 0.0, "change_in_the_work_function_eV": -1.06, "adatom's_rough_share_of_the_motion_along_the_path": 0.01, "atoms_around_the_adatom_A": "Nb 0.00 0.00 0.00; H -2.03 0.27 -0.48; Ru -0.18 1.46 -1.77; Ru 1.29 -0.97 -1.70; Ru -1.65 -0.94 -1.69; H -0.20 -1.79 -1.86; H -0.18 2.96 -0.75; H 1.13 0.57 -2.82; H 2.55 -1.78 -0.71; Ru 2.56 1.38 -1.83; H -2.88 -1.84 -0.74; Ru -2.88 1.37 -1.85; Ru -0.16 -3.45 -1.86; H 2.53 2.91 -0.81; H 3.87 0.59 -0.80; Ru -0.20 -0.21 -3.99; H -2.87 2.91 -0.81"}, "other site 1": {"energy_over_the_lowest_site_eV": 0.084, "nearest_neighbours_A": "3 Ru at 2.38", "height_over_the_clean_slab's_outermost_atom_A": 0.85, "most_displaced_atom_of_the_slab": "H, by 2.03 Å, with its neighbours 3 Ru at 1.94, 3 Ru at 1.98 Å", "adatom's_Bader_charge_e": 1.03, "adatom's_Hirshfeld_moment_muB": 0.0, "change_in_the_work_function_eV": -1.06, "atoms_around_the_adatom_A": "Nb 0.00 0.00 0.00; Ru -1.40 0.81 -1.74; Ru 0.00 -1.62 -1.74; Ru 1.40 0.81 -1.74; H 1.35 -2.36 -0.77; H 2.72 0.01 -0.77; H -1.37 2.35 -0.77; H -2.72 0.01 -0.77; H -1.35 -2.36 -0.77; H 1.37 2.35 -0.77; H 0.00 0.00 -2.88; Ru -2.73 -1.58 -1.85; Ru 2.73 -1.58 -1.85; Ru 0.00 3.16 -1.85"}, "other site 2": {"energy_over_the_lowest_site_eV": 0.464, "nearest_neighbours_A": "1 H at 2.06, 1 Ru at 2.28, 2 Ru at 2.44", "height_over_the_clean_slab's_outermost_atom_A": 0.85, "most_displaced_atom_of_the_slab": "H, by 1.93 Å, with its neighbours 1 Ru at 1.88, 1 Ru at 1.89, 1 Ru at 1.91, 1 Ru at 1.98, 1 Ru at 1.99, 1 Ru at 2.04 Å", "adatom's_Bader_charge_e": 0.98, "adatom's_Hirshfeld_moment_muB": 0.0, "change_in_the_work_function_eV": -1.07, "atoms_around_the_adatom_A": "Nb 0.00 0.00 0.00; H 1.68 0.96 -0.72; Ru -1.26 -0.73 -1.76; Ru 0.18 1.72 -1.72; Ru 1.58 -0.70 -1.72; H -2.55 -1.48 -0.75; H 0.19 -1.43 -2.78; H -1.14 0.88 -2.78; H 0.15 3.24 -0.76; H 2.88 -1.49 -0.76; Ru -2.57 1.67 -1.85; Ru 0.16 -3.06 -1.85; Ru 2.89 1.67 -1.89; Ru 0.20 0.11 -4.02; H -3.88 0.87 -0.82; H -1.18 -3.80 -0.82; H -2.53 3.21 -0.83; H 1.51 -3.80 -0.83"}, "rearranged structure": {"energy_over_the_lowest_site_eV": -0.695, "nearest_neighbours_A": "1 H at 2.05, 1 H at 2.07, 1 H at 2.19, 1 Ru at 2.29, 1 Ru at 2.35, 1 Ru at 2.64", "height_over_the_clean_slab's_outermost_atom_A": 0.77, "most_displaced_atom_of_the_slab": "H, by 1.30 Å, with its neighbours 1 Ru at 1.71, 2 H at 2.03, 1 Nb at 2.07 Å", "adatom's_Bader_charge_e": 1.2, "adatom's_Hirshfeld_moment_muB": 0.0, "change_in_the_work_function_eV": -0.95, "atoms_around_the_adatom_A": "Nb 0.00 0.00 0.00; H 0.59 1.96 -0.03; H -0.07 -2.07 0.00; H -1.50 1.44 -0.68; Ru 1.37 -0.28 -1.81; Ru -1.52 -0.27 -1.77; Ru -0.05 2.10 -1.59; H 2.64 -1.01 -0.72; Ru -0.08 -2.55 -1.64; H -2.81 -1.04 -0.72; H 1.26 -3.39 -0.76; H -1.42 -3.38 -0.76; H -0.11 3.72 -0.74; Ru 2.64 2.10 -1.83; Ru -2.81 2.11 -1.81; Ru -0.08 0.54 -3.92; Ru 2.64 -2.60 -1.80"}}, "in_the_other_searches": {"rev-vdW-DF2": {"lowest site": {"nearest_neighbours_A": "1 H at 2.03, 1 H at 2.17, 1 Ru at 2.31, 1 Ru at 2.36, 1 Ru at 2.58", "size_of_the_adatom's_moment_muB": 0.0}, "saddle of the easiest hop": {"nearest_neighbours_A": "1 H at 2.11, 1 Ru at 2.32, 1 Ru at 2.36, 1 Ru at 2.55", "size_of_the_adatom's_moment_muB": 0.0}}, "RPBE": {"lowest site": {"nearest_neighbours_A": "1 H at 2.01, 1 H at 2.16, 1 Ru at 2.31, 1 Ru at 2.38, 1 Ru at 2.58", "size_of_the_adatom's_moment_muB": 0.0}, "saddle of the easiest hop": {"nearest_neighbours_A": "2 H at 2.12, 1 H at 2.31, 2 Ru at 2.38, 1 Ru at 2.50", "size_of_the_adatom's_moment_muB": 0.0}}}, "clean_surface": {"work_function_eV": {"r²SCAN+rVV10": 5.06, "rev-vdW-DF2": 5.17, "RPBE": 4.83}, "top_layer's_d_band_centre_from_the_Fermi_level_eV": {"r²SCAN+rVV10": {"Ru": -1.83}}}, "free_atom": {"moment_muB": {"r²SCAN+rVV10": 5.0, "rev-vdW-DF2": 5.0, "RPBE": 5.0}, "has_fractional_occupations_in": ["rev-vdW-DF2"]}, "notes_on_the_results": {"doubts": ["The search met a structure in which the atom has gone beneath the surface, or displaced or reacted with its atoms, and which is 0.69 eV lower in r²SCAN+rVV10, 0.67 eV lower in rev-vdW-DF2 and 0.64 eV lower in RPBE. So any barriers are those of a metastable adatom, and the barrier to that structure, which wasn't calculated, may be lower.", "In r²SCAN+rVV10, rev-vdW-DF2 and RPBE a path between sites that is lower than the hop leads down into a rearranged structure, on the corrected potential. It wasn't counted as a hop, so the atom may well sink or react before it hops, and no rates are given."]}, "run_times": ["r²SCAN+rVV10 relaxation of a clean slab (80 atoms): 441 s on 16 vCPUs (AMD EPYC).", "search for sites and paths on the learned potential PET-MAD-S v1.6.0 (81 atoms): 156 s on 8 vCPUs (Intel Xeon).", "r²SCAN+rVV10 single points that steer the search in the DFT code, 4 runs (81 atoms): 84 to 508 s each on 16 vCPUs (AMD EPYC, AMD EPYC 9755).", "search for sites and paths on the learned potential PET-MAD-S v1.6.0, corrected to the DFT points so far, 12 runs (81 atoms): 241 to 1,038 s each on 8 vCPUs (AMD EPYC, Intel Xeon).", "r²SCAN+rVV10 points that settle a minimum, and its search for lower states, in the DFT code, 3 runs (81 atoms): 675 to 840 s each on 16 vCPUs (AMD EPYC).", "r²SCAN+rVV10 points that settle a saddle, and its search for lower states, in the DFT code (81 atoms): 1,666 s on 16 vCPUs (Intel Xeon).", "search for sites between the caps, on the learned potential PET-MAD-S v1.6.0 (81 atoms): 95 s on 16 vCPUs (Intel Xeon).", "search for sites between the caps, on the learned potential PET-OMat-S v1.0.0 (81 atoms): 40 s on 16 vCPUs (AMD EPYC).", "r²SCAN+rVV10 single point of a clean slab, with the search for lower states, in the DFT code (80 atoms): 426 s on 16 vCPUs (AMD EPYC).", "r²SCAN+rVV10 states of a free atom in the DFT code (1 atoms): 89 s on 8 vCPUs (AMD EPYC).", "rev-vdW-DF2 relaxation of a clean slab, 2 runs (80 atoms): 35 to 281 s each on 16 vCPUs (AMD EPYC).", "rev-vdW-DF2 single point of a clean slab, with the search for lower states, in the DFT code (80 atoms): 289 s on 16 vCPUs (AMD EPYC).", "rev-vdW-DF2 states of a free atom in the DFT code (1 atoms): 48 s on 8 vCPUs (AMD EPYC).", "rev-vdW-DF2 points that settle a minimum, and its search for lower states, in the DFT code (81 atoms): 378 s on 16 vCPUs (AMD EPYC).", "rev-vdW-DF2 points that settle a saddle, and its search for lower states, in the DFT code (81 atoms): 911 s on 16 vCPUs (Intel Xeon).", "RPBE relaxation of a clean slab, 2 runs (80 atoms): 30 to 266 s each on 16 vCPUs (AMD EPYC).", "RPBE single point of a clean slab, with the search for lower states, in the DFT code (80 atoms): 233 s on 16 vCPUs (AMD EPYC).", "RPBE states of a free atom in the DFT code (1 atoms): 28 s on 8 vCPUs (AMD EPYC).", "RPBE points that settle a minimum, and its search for lower states, in the DFT code, 4 runs (81 atoms): 304 to 744 s each on 16 vCPUs (AMD EPYC, Intel Xeon).", "RPBE points that settle a saddle, and its search for lower states, in the DFT code, 2 runs (81 atoms): 176 to 516 s each on 16 vCPUs (AMD EPYC, Intel Xeon).", "RPBE single points that steer the search in the DFT code, 4 runs (81 atoms): 43 to 686 s each on 16 vCPUs (AMD EPYC, Intel Xeon).", "search for sites and paths on the learned potential PET-MAD-S v1.6.0, corrected to the DFT points so far, 3 runs (81 atoms): 527 to 878 s each on 16 vCPUs (AMD EPYC, Intel Xeon).", "r²SCAN+rVV10 points that settle a minimum, and its search for lower states, in the DFT code, 2 runs (81 atoms): 50 to 66 s each on one H100.", "rev-vdW-DF2 points that settle a minimum, and its search for lower states, in the DFT code, 4 runs (81 atoms): 42 to 59 s each on one H100.", "r²SCAN+rVV10 single points that steer the search in the DFT code (81 atoms): 12 s on one H100.", "r²SCAN+rVV10 points that settle a saddle, and its search for lower states, in the DFT code (81 atoms): 53 s on one H100.", "rev-vdW-DF2 single points that steer the search in the DFT code, 2 runs (81 atoms): 17 to 19 s each on one H100.", "RPBE points that settle a minimum, and its search for lower states, in the DFT code, 2 runs (81 atoms): 32 to 40 s each on one H100.", "RPBE single points that steer the search in the DFT code (81 atoms): 15 s on one H100.", "RPBE points that settle a saddle, and its search for lower states, in the DFT code, 2 runs (81 atoms): 23 to 54 s each on one H100."]}